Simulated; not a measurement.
{"formula": "MgHf3Rh4", "space_group": "R-3m", "property": "orbital make-up of the electronic states", "method": {"name": "r²SCAN, with Löwdin's projections of the states", "program": "our DFT code", "known_error": "In our tests on 61 crystals, our DFT code and VASP agreed within 0.05 eV on a centre and 1 point on a share nine times in ten, but another choice of orbitals often changes a share by 10 to 60% of itself, and typically moves a centre by 0.1 eV, or by 0.3 for an early metal's d and 0.7 for a metal's p."}, "notes": ["Our DFT code projects the states on free atoms' orbitals, made orthogonal by Löwdin's method, and our own script averages over energy, so counts and shares are approximate.", "A shell's centre is the mean energy of the middle 80% of its filled states, over all its element's atoms, and its marks are the means around their 10% and 90% points. Its count includes its share of the bonds, so a formally empty shell has one too.", "Energies are from the Fermi level, and states are counted down to −12 eV, or −17 for Hf 5d. A shell may have gaps between its marks, so its centre is a mean and needn't be a level. Weight in a distant band can pull a mark far out, and the centre too.", "Densities of states are of both spins, and are converged to about 5%, except beside narrow peaks and in dips. Those at the Fermi level are averaged over about 0.1 eV, so beside a steep edge they take in its tail.", "The rest of the states lies in shells that aren't named, such as most elements' outer s, or in no orbital, as between the atoms. Most metals' empty p shells aren't projected on, so their neighbours' counts and shares take in part of that weight.", "These states are calculated without spin–orbit coupling, which would split Hf 5d."], "values": {"filled_shells": {"Hf 5d": {"electrons_per_atom": 2.9, "centre_eV": -3.41, "lower_mark_eV": -5.1, "upper_mark_eV": -0.9}, "Rh 4d": {"electrons_per_atom": 8.4, "centre_eV": -3.33, "lower_mark_eV": -4.8, "upper_mark_eV": -1.9}}, "states_at_the_fermi_level_per_eV_per_atom": 0.75, "mean_states_per_eV_per_atom_in_ranges_from_the_fermi_level": {"−1.5 to 0 eV": 0.35, "−0.3 to 0 eV": 0.63, "0 to 0.3 eV": 0.74, "0 to 1.5 eV": 0.82}, "shares_at_the_fermi_level_percent": {"Rh 4d": 48, "Hf 5d": 29, "the rest": 23}, "states_at_the_fermi_level_per_eV_per_atom_of_its_element": {"Hf 5d": 0.58, "Rh 4d": 0.72}}, "structure": {"cell": {"a": 4.557, "c": 22.318}, "sites": [["Mg", "3a", 0, 0, 0], ["Hf", "3b", 0, 0, 0.5], ["Hf", "6c", 0, 0, 0.2546], ["Rh", "6c", 0, 0, 0.1283], ["Rh", "6c", 0, 0, 0.3785]], "relaxed_in": "r²SCAN", "starting_structure": "a calculated one from the Alexandria database"}, "ground_state": {"method": "r²SCAN", "program": "our DFT code", "energy_above_hull_meV_per_atom": 26, "magnetic_order": "none"}, "notes_on_the_results": {"notes": ["Within 1.5 eV of the Fermi level the density of states, per eV and atom and averaged over about 0.1 eV, is highest (1.07) at +1.25 eV. It stays above half of that from −0.23 to +1.48 eV. Within 1.5 eV of the Fermi level it is lowest (0.18) at −0.70 eV."]}, "run_times": {"this_property": ["Our DFT code, r²SCAN single point with density of states (8 atoms, 9×9×9 k-mesh, 17×17×17 k-mesh for the density of states): 39 s on 16 vCPUs (AMD EPYC)."]}}